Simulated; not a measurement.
{"formula": "TaCr2B6", "space_group": "P6/mmm", "property": "relaxed structure and formation energy", "method": {"name": "r²SCAN", "program": "dft", "known_error": "On magnetic metals in our tests, it missed measured formation enthalpies by 0.08 eV per atom and volumes by 2% on average. Its competing phases and elements may have used any of our builds. Put on one zero, their energies agreed within 0.13 meV per atom in nine of ten, but about one magnetic run in fifty ended in another state."}, "notes": ["A learned potential took the relaxation's first steps, and DFT finished it. No distortion of lower symmetry was looked for, except any that an order of spins or orbitals brings, so the crystal may be unstable against one.", "The values with spin–orbit coupling rest on a further run, with no atom moved and the spins started along c. All the others leave it out.", "The hull is built from a list of measured and predicted phases of these elements, in the same method. Most of those were relaxed by a learned potential and then loosely by DFT, which in a few left the potential's cell as it was.", "In our tests the cohesive energies of 22 transition metals missed by 0.4 eV per atom on average, and a compound carries its elements' errors in proportion.", "The states at the Fermi level are averaged over about 0.1 eV.", "The formation energy is relative to bcc Ta, antiferromagnetic bcc Cr and α-rhombohedral B.", "Our list of phases has no other structure of this formula, so none was compared.", "r²SCAN puts the magnetic metals Cr, Fe and Co too low in energy beside many of their compounds, so one that has been made can seem unstable, most of all where that element is among its competing phases. In our tests, the formation energies of CoSb, Co₂P, Zr₂Co, HfCo₂, FeGe, FeSi and Cr₃Si lay about 0.1 to 0.2 eV per atom above measured ones, but those of Pt's alloys with Cr or Fe (CrPt₃, FePt, FePt₃ and Fe₃Pt) lay about as far below.", "r²SCAN can give a metal moments that are too large, or that the real one lacks, and can choose the wrong order."], "values": {"formation_energy_eV_per_atom": -0.471, "energy_above_hull_meV_per_atom": 22, "cohesive_energy_eV_per_atom": 6.26, "band_gap_eV": 0.0, "states_at_fermi_level_per_eV_per_atom": 0.23, "unenhanced_sommerfeld_coefficient_mJ_per_K2_per_mol_of_atoms": 0.55, "density_g_per_cm3": 7.71, "volume_Å3_per_atom": 8.37, "magnetic_order": "antiferromagnetic", "kind_of_order_is_decided_in_this_method": true, "net_moment_μB_per_formula_unit": 0.0, "formation_energy_with_spin_orbit_eV_per_atom": -0.469, "band_gap_with_spin_orbit_eV": 0.0, "states_at_fermi_level_with_spin_orbit_per_eV_per_atom": 0.23, "dimensions_of_bonding": 3, "is_polar": false, "nearest_neighbours_Å": {"B–B": 1.7, "Cr–B": 2.35, "Ta–B": 2.38}, "neighbours": {"Ta": "12 B at 2.38 Å, 6 Cr at 3.01 Å and 2 Ta at 3.20 Å", "Cr": "12 B at 2.35 Å, 3 Ta at 3.01 Å and 3 Cr at 3.01 Å", "B": "3 B (1 at 1.70 and 2 at 1.76 Å), 4 Cr at 2.35 Å and 2 Ta at 2.38 Å"}, "lowest_mixture_of_other_formulas": [{"formula": "CrB2", "space_group": "P6/mmm", "share_of_atoms": 0.533, "formation_energy_eV_per_atom": -0.351, "structure_is_from": "the Materials Project"}, {"formula": "Ta5B12", "space_group": "R-3m", "share_of_atoms": 0.378, "formation_energy_eV_per_atom": -0.711, "structure_is_from": "our own calculations"}, {"formula": "CrB", "space_group": "I4_1/amd", "share_of_atoms": 0.089, "formation_energy_eV_per_atom": -0.424, "structure_is_from": "the Materials Project"}], "energy_above_that_mixture_meV_per_atom": 22}, "structure": {"cell": {"a": 5.214, "c": 3.198}, "sites": [["Ta", "1a", 0, 0, 0], ["Cr", "2c", "1/3", "2/3", 0], ["B", "6k", 0.3374, 0, 0.5]], "relaxed_in": "r²SCAN", "before_relaxation": {"source": "a calculated one from the Alexandria database", "space_group": "P6/mmm", "cell": {"a": 5.214, "c": 3.192}, "sites": [["Ta", "1a", 0, 0, 0], ["Cr", "2c", "1/3", "2/3", 0], ["B", "6k", 0.338, 0, 0.5]]}}, "notes_on_the_results": {"notes": ["Its electrons could fill whole bands, but these overlap the next by at least 1.93 eV."]}, "run_times": {"relaxation_and_ground_state": ["The learned potential PET-OMat, first guess at the structure, which DFT may not use (9 atoms): 8 s on 4 vCPUs (Intel Xeon).", "r²SCAN single point, 8 runs: from 6 s (9 atoms, 175 k-points, spin-polarised) to 25 s (9 atoms, 1,600 k-points, spin-polarised) on 4 vCPUs (AMD EPYC), summing to 1.9 min.", "r²SCAN single point, 4 runs (18 atoms, 384 k-points, spin-polarised, light settings): 10 to 12 s each on 16 vCPUs, summing to 44 s.", "r²SCAN relaxation, 4 runs (spin-polarised): from 9 s (9 atoms, 588 k-points, 6 steps) to 14 s (18 atoms, 240 k-points, 6 steps) on 16 vCPUs (AMD EPYC), summing to 45 s.", "r²SCAN single point with band energies (9 atoms, 1,600 k-points, bands at 255 k-points, spin-polarised): 12 s on 16 vCPUs (AMD EPYC).", "r²SCAN single point with density of states (9 atoms, 324 k-points, 2,592-point k-mesh for the density of states, spin-polarised): 10 s on 16 vCPUs (AMD EPYC).", "r²SCAN+SOC single point with density of states (9 atoms, 324 k-points, 2,592-point k-mesh for the density of states): 21 s on 16 vCPUs (AMD EPYC).", "Together these used 43 vCPU-minutes."]}}